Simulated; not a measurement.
{"formula": "Li2PdO2", "space_group": "Immm", "property": "dielectric response", "method": {"name": "r²SCAN perturbation theory, at 0 K", "program": "dft", "known_error": "In our tests against measurements, in r²SCAN, electronic permittivities under 5, in transition metals' compounds, were typically 10% off (4 crystals), and static ones under 20 were 4% off (85, mostly measured at room temperature)."}, "notes": ["The indices and the reflectance, at normal incidence, hold well below the gap and above the vibrations, and the polarisability is by Clausius and Mossotti's relation. A single permittivity is a mean over directions, and the single index and the reflectance follow from the mean electronic permittivity. The principal indices are listed lowest first, and the birefringence is their spread.", "Tensors have x along a and y in the plane of a and b, and a Born tensor is that of the atom at its site's listed position, with a row for each direction of the field.", "The listed frequencies are harmonic, at Γ and transverse, with each degenerate set given once. Stability away from Γ wasn't calculated.", "The remaining notes are on the crystal's structure and ground state.", "In our tests on compounds of Rh, Ir, Pd, Pt or Au with oxygen or a halogen, the gap in r²SCAN was typically 30 to 50% narrower than HSE06's, which may itself be too wide."], "caution": "Some of these results are doubtful; see the notes after them.", "values": {"static_permittivity": 10.5, "electronic_permittivity": 4.89, "ionic_permittivity": 5.57, "refractive_index": 2.21, "principal_refractive_indices": [2.024, 2.145, 2.441], "birefringence": 0.417, "reflectance_below_the_gap": 0.142, "electronic_polarisability_Å3_per_formula_unit": 6.94, "static_permittivity_tensor": [[14.4, 0, 0], [0, 5.74, 0], [0, 0, 11.3]], "electronic_permittivity_tensor": [[5.96, 0, 0], [0, 4.1, 0], [0, 0, 4.6]], "born_charges_e": [{"site": "Li", "mean": 1.2, "tensor": [[1.1, 0, 0], [0, 1.1, 0], [0, 0, 1.4]]}, {"site": "Pd", "mean": 1.45, "tensor": [[3.34, 0, 0], [0, -0.53, 0], [0, 0, 1.54]]}, {"site": "O", "mean": -1.92, "tensor": [[-2.77, 0, 0], [0, -0.83, 0], [0, 0, -2.17]]}], "infrared_active_frequencies_cm-1": [236, 237, 368, 465, 497, 555], "permittivity_that_each_adds": [0.12, 1.28, 1.3, 0.92, 1.52, 0.43], "other_optical_frequencies_cm-1": [293, 344, 353, 506, 562, 623], "highest_polar_longitudinal_frequency_cm-1": 675}, "structure": {"cell": {"a": 2.991, "b": 3.743, "c": 9.203}, "sites": [["Li", "4i", 0, 0, 0.2992], ["Pd", "2a", 0, 0, 0], ["O", "4j", 0.5, 0, 0.1509]], "relaxed_in": "r²SCAN", "starting_structure": "a measured one from the Crystallography Open Database"}, "ground_state": {"method": "r²SCAN", "program": "dft", "energy_above_hull_meV_per_atom": 0, "magnetic_order": "none"}, "notes_on_the_results": {"notes": ["The k-mesh may be coarse for the vibrations. It wasn't refined further, since a small error in their forces would change the static permittivity by under 4%.", "Of the 5.57 that the ions add to the mean permittivity, 1.52 comes from the vibration at 497 cm⁻¹ (kinetic energy 79% O and 19% Pd), 1.30 from that at 368 cm⁻¹ (91% Li) and 1.28 from that at 237 cm⁻¹ (89% Li and 11% Pd). The lowest vibration that adds 0.1 or more is at 236 cm⁻¹ (43% O, 30% Pd and 27% Li), and adds 0.12. The polar vibrations' mean frequency, weighted by what each adds and taken over inverse squares, is 347 cm⁻¹.", "The lowest optical vibration's kinetic energy is 43% O, 30% Pd and 27% Li, and the highest one's 89% Li and 11% O.", "The structure's symmetry forbids piezoelectricity."]}, "run_times": {"this_property": ["r²SCAN DFPT Γ-point phonons, permittivity and Born charges with their ground state (5 atoms, 320 k-points, further k-points of its own for the field's response): 16 s on 16 vCPUs (AMD EPYC)."]}}